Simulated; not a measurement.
{"material": "amorphous SiO₂/largely crystalline HfO₂ with an oxide layer of 75% Mo and 25% Dy", "family": "dipole layers between amorphous silica and largely crystalline hafnia", "design": {"dopant": "Mo", "codopant": "Dy", "share": 25}, "added_cations_1e14_per_cm2": {"Dy": 1.81, "Mo": 5.44}, "method": "Learned potentials made this structure. NEP89 quenched the two films, and PET-MAD relaxed them, and then, with every mass set to 25 u, melted the middle of the stack at 5000 K, held it at 3200 K for 4.5 ps, cooled it to 1400 K in 9 ps and then to 100 K, and relaxed it. r²SCAN in our DFT code at 500 eV (PAW, Γ point, dipole correction) then relaxed it for up to 12 steps, towards 0.12 eV/Å. Atoms tagged 0 stayed where the potentials put them, and those tagged 2 moved as one body. The undoped stacks' and crystalline oxides' values were calculated beforehand in our DFT code, with the same PAW files. A threshold shift is the vacuum step of a blank, which is the same stack with a layer of HfO₂, less this stack's. The learned potential is poor for open 4f shells, so it melted Y in place of Dy, and only the DFT relaxation tells the two apart. There Dy is trivalent, with its 4f electrons held in the core, so their levels are left out of the gap.", "check_against_measurements": "This method missed its check: for six elements, differences between mean shifts were 0.32 V off, where 0.25 was allowed and predicting no change gives 0.44. That supports a large change's direction, and not its size. The other quantities are unchecked. Measured with Dy alone, in other stacks: about −0.25 V from a 1 nm cap, of which an unknown share reached the interface (Van Elshocht et al., Journal of Vacuum Science and Technology B 27, 209, 2009). No measured shift was compared for Mo.", "limits": "There is no silicon channel, gate metal or fixed charge, and the layer was put at the interface by hand. The potentials have no explicit long-range electrostatics. PET-MAD's energies favour large dipoles more than r²SCAN's do, so it probably exaggerates differences between layers. The slab's free faces can set its gap. The melt's height is fixed by an assumed volume for each oxide, which the added thickness mostly repeats.", "note": "This is one small glass. Its step scatters from glass to glass by 0.6 to 1.2 V, depending on the layer, so only the mean of many is a prediction. A state's shares are as our DFT code divides it among the atoms, and another division would give other shares.", "caution": "Some of these results are doubtful; see the notes after them.", "zero_of_the_shifts": "The blank only adds HfO₂ to HfO₂, which should shift nothing, yet its vacuum step lies 0.26 ± 0.05 V from that of the stack with no layer, for an unknown cause. So the zero of these shifts is unsure by about that much, and those from the blank were mostly more negative than the measured ones. This layer's mean shift is negative from the blank and positive from the stack with no layer, so the calculation doesn't show which way it moves a threshold.", "threshold_shift_of_all_cells_V": {"mean": -0.153, "standard_error": 0.077, "cells": 123, "mean_from_the_stack_with_no_layer": 0.105}, "r2SCAN": {"vacuum_step_hafnia_less_silica_eV": -1.94, "slab_gap_eV": 1.903, "highest_filled_state_shares": {"O": 0.96, "Si": 0.0, "Hf": 0.04, "Mo": 0.0, "Dy": 0.0}, "lowest_empty_state_shares": {"O": 0.4, "Si": 0.0, "Hf": 0.04, "Mo": 0.55, "Dy": 0.0}, "threshold_shift_V": 0.034, "largest_force_left_eV_per_angstrom": 0.118, "dopants": {"Dy": {"effective_coordination_number": 6.12, "oxygen_bond_angstrom": 2.29, "share_of_its_oxygens_on_Si": 0.09, "share_of_its_oxygens_on_Hf": 0.73}, "Mo": {"effective_coordination_number": 4.54, "oxygen_bond_angstrom": 1.823, "share_of_its_oxygens_on_Si": 0.28, "share_of_its_oxygens_on_Hf": 0.48}}, "Si_O_Si_bridges": 41, "oxygens_on_one_Si": 14, "O_O_bonds": 0}, "structure_from_the_learned_potentials": {"cell_angstrom": [10.5, 10.5, 31.0], "elements": "O O O O O Si O Si O O O O Si O Si O Si O Si O O O O Si O Si Si Si O Si O O O Si O Si Si O Si Si O O Si O O Si O Si O O O O O O O Si Si O O O O Si O O O O O O Si O O Si O Hf O O O O Hf Hf O O Hf O O Hf O O Hf O Hf O O O O O Hf O Hf O O O O O O O Hf O O O Hf Hf Hf O O Hf O Hf Hf O O O Hf Hf Hf O O O O O O Hf Hf Hf O O Hf O O O O O O Hf O Mo O O O O Mo O O O O O Mo O O O O Mo Mo Dy O O O O O Mo Dy O O", "tags": "00010111010101100110000000010110111000000010110111001100010111111011110112222121121122112121222212112222122121122112121222111122211211121111121211111111111111111111111111111", "positions_angstrom": [[1.98, 3.914, 8.235], [7.871, 2.614, 8.353], [5.545, 5.747, 6.857], [4.771, 8.202, 10.654], [4.013, 0.08, 6.277], [4.246, 4.288, 15.518], [3.582, 5.647, 10.198], [0.555, 2.339, 13.952], [9.98, 6.447, 5.475], [8.738, 1.881, 10.823], [4.756, 4.007, 8.624], [7.138, 9.212, 10.383], [0.583, 4.335, 8.964], [9.378, 9.964, 11.485], [3.455, 8.633, 11.491], [0.914, 9.46, 9.214], [7.845, 2.907, 6.738], [3.4, 3.215, 16.388], [1.896, 0.12, 9.804], [8.814, 4.104, 6.216], [8.344, 1.584, 5.902], [6.611, 7.559, 8.534], [1.002, 4.284, 5.821], [5.262, 9.753, 6.893], [1.362, 9.98, 6.7], [8.335, 0.04, 6.425], [10.143, 5.045, 6.315], [9.95, 0.961, 11.423], [5.351, 8.254, 6.269], [8.821, 4.446, 14.023], [5.861, 1.822, 16.802], [2.798, 0.661, 8.528], [0.574, 1.528, 15.369], [0.299, 7.82, 17.889], [4.106, 4.071, 13.926], [9.176, 7.733, 6.113], [5.084, 4.227, 7.055], [10.095, 8.07, 7.41], [2.203, 3.553, 6.647], [0.196, 9.522, 7.766], [6.27, 3.27, 6.487], [4.989, 9.603, 8.48], [3.053, 3.714, 12.736], [9.394, 0.018, 7.68], [5.878, 9.701, 15.091], [4.52, 4.329, 10.216], [2.123, 1.965, 6.342], [2.224, 5.905, 11.054], [10.225, 1.396, 12.942], [5.937, 4.566, 10.946], [6.756, 10.362, 6.764], [8.835, 9.25, 5.496], [2.292, 7.497, 11.387], [8.088, 4.578, 12.601], [10.26, 2.956, 9.137], [2.582, 0.539, 6.929], [6.294, 7.138, 6.986], [2.9, 10.025, 10.902], [7.734, 7.048, 6.306], [8.852, 5.849, 14.785], [8.356, 4.486, 10.087], [7.415, 5.14, 11.248], [7.315, 6.746, 11.312], [2.263, 5.109, 12.464], [0.861, 1.09, 10.6], [10.331, 5.324, 7.918], [3.744, 3.309, 11.285], [0.967, 5.251, 10.249], [8.731, 2.977, 9.648], [4.883, 1.12, 13.398], [3.7, 4.014, 6.238], [5.872, 8.652, 9.533], [7.179, 6.118, 20.444], [1.83, 7.331, 23.997], [5.328, 0.648, 25.525], [0.08, 0.962, 23.699], [5.327, 3.455, 25.463], [0.505, 4.129, 17.045], [8.831, 2.081, 23.992], [5.682, 0.987, 20.175], [5.356, 6.181, 18.098], [1.828, 0.648, 25.52], [3.826, 1.594, 17.418], [3.473, 7.383, 19.683], [5.332, 8.708, 25.471], [5.331, 7.332, 24.002], [5.785, 4.274, 15.956], [4.905, 0.025, 18.335], [3.581, 9.997, 25.096], [1.455, 3.144, 19.496], [0.082, 9.999, 25.095], [9.968, 0.982, 18.75], [3.58, 0.963, 23.705], [8.83, 5.896, 25.522], [5.325, 5.895, 25.525], [7.084, 8.74, 23.52], [3.426, 9.406, 19.324], [0.08, 6.215, 23.703], [8.542, 7.722, 15.343], [5.31, 7.371, 21.916], [1.828, 5.895, 25.518], [3.58, 6.215, 23.702], [1.826, 3.455, 25.458], [7.079, 6.216, 23.71], [1.898, 2.112, 21.782], [3.573, 3.485, 23.508], [0.077, 4.744, 25.087], [4.759, 9.845, 20.734], [0.08, 8.735, 23.517], [7.448, 10.467, 21.154], [0.211, 8.528, 21.308], [3.576, 4.745, 25.089], [5.329, 2.081, 23.996], [1.496, 6.668, 17.818], [8.859, 7.768, 21.839], [7.081, 9.998, 25.101], [8.757, 9.68, 16.076], [1.829, 2.08, 23.989], [7.01, 8.167, 21.123], [1.833, 8.706, 25.466], [8.828, 3.457, 25.461], [0.075, 3.486, 23.504], [10.134, 0.444, 16.728], [1.073, 1.079, 20.135], [0.248, 4.071, 21.418], [10.387, 7.976, 19.445], [7.078, 3.489, 23.51], [7.08, 0.966, 23.711], [8.832, 8.707, 25.474], [4.297, 2.355, 19.438], [2.354, 0.676, 18.531], [7.078, 4.746, 25.094], [7.063, 4.418, 21.492], [3.561, 6.419, 21.405], [8.948, 4.692, 21.878], [8.835, 0.649, 25.522], [3.595, 3.23, 21.186], [2.225, 4.807, 21.452], [5.146, 2.07, 21.86], [7.395, 2.572, 20.583], [9.883, 2.331, 20.926], [3.588, 8.739, 23.515], [10.392, 5.215, 19.637], [8.831, 7.334, 24.002], [0.683, 9.244, 17.237], [4.43, 10.28, 14.304], [3.791, 8.972, 13.083], [3.654, 5.786, 16.012], [8.311, 8.299, 13.368], [3.694, 8.324, 17.429], [7.222, 3.033, 16.498], [7.102, 8.462, 19.153], [4.907, 4.781, 21.316], [1.775, 7.356, 21.905], [1.844, 9.756, 20.587], [7.877, 3.366, 14.811], [8.437, 8.324, 11.554], [8.495, 1.766, 16.69], [10.301, 3.781, 13.988], [7.689, 4.146, 17.783], [9.769, 7.445, 11.044], [3.732, 6.555, 17.689], [8.586, 1.071, 20.2], [7.647, 6.441, 18.299], [3.058, 4.991, 18.64], [9.52, 7.152, 17.126], [2.042, 2.585, 13.324], [9.943, 10.428, 20.998], [3.475, 0.379, 15.722], [1.179, 4.693, 18.475], [6.738, 9.738, 17.232], [6.991, 7.613, 16.456], [7.405, 0.792, 18.824]]}, "structure_after_r2SCAN": {"cell_angstrom": [10.5, 10.5, 31.0], "elements": "O O O O O Si O Si O O O O Si O Si O Si O Si O O O O Si O Si Si Si O Si O O O Si O Si Si O Si Si O O Si O O Si O Si O O O O O O O Si Si O O O O Si O O O O O O Si O O Si O Hf O O O O Hf Hf O O Hf O O Hf O O Hf O Hf O O O O O Hf O Hf O O O O O O O Hf O O O Hf Hf Hf O O Hf O Hf Hf O O O Hf Hf Hf O O O O O O Hf Hf Hf O O Hf O O O O O O Hf O Mo O O O O Mo O O O O O Mo O O O O Mo Mo Dy O O O O O Mo Dy O O", "tags": "00010111010101100110000000010110111000000010110111001100010111111011110112222121121122112121222212112222122121122112121222111122211211121111121211111111111111111111111111111", "positions_angstrom": [[1.98, 3.914, 8.235], [7.871, 2.614, 8.353], [5.545, 5.747, 6.857], [4.698, 8.092, 10.56], [4.013, 0.08, 6.277], [4.39, 4.116, 15.351], [3.553, 5.594, 10.198], [0.642, 2.188, 13.814], [9.98, 6.447, 5.475], [8.761, 1.916, 10.839], [4.756, 4.007, 8.624], [7.04, 9.214, 10.416], [0.583, 4.335, 8.964], [9.391, 9.937, 11.254], [3.411, 8.54, 11.424], [0.914, 9.46, 9.214], [7.845, 2.907, 6.738], [3.539, 3.056, 16.233], [1.903, 0.112, 9.792], [8.814, 4.104, 6.216], [8.344, 1.584, 5.902], [6.611, 7.559, 8.534], [1.002, 4.284, 5.821], [5.262, 9.753, 6.893], [1.362, 9.98, 6.7], [8.335, 0.04, 6.425], [10.143, 5.045, 6.315], [9.96, 0.927, 11.342], [5.351, 8.254, 6.269], [8.909, 4.293, 13.866], [6.017, 1.629, 16.579], [2.798, 0.661, 8.528], [0.745, 1.418, 15.24], [0.482, 7.635, 17.597], [4.234, 3.864, 13.772], [9.176, 7.733, 6.113], [5.084, 4.227, 7.055], [10.095, 8.07, 7.41], [2.203, 3.553, 6.647], [0.196, 9.522, 7.766], [6.27, 3.27, 6.487], [4.989, 9.603, 8.48], [3.113, 3.578, 12.634], [9.394, 0.018, 7.68], [6.055, 9.615, 14.806], [4.524, 4.302, 10.192], [2.123, 1.965, 6.342], [2.212, 5.824, 11.071], [10.27, 1.186, 12.896], [5.917, 4.569, 10.953], [6.756, 10.362, 6.764], [8.835, 9.25, 5.496], [2.233, 7.418, 11.396], [8.118, 4.524, 12.5], [10.26, 2.956, 9.137], [2.582, 0.539, 6.929], [6.294, 7.138, 6.986], [2.874, 9.961, 10.895], [7.734, 7.048, 6.306], [8.986, 5.658, 14.678], [8.327, 4.509, 10.009], [7.407, 5.131, 11.193], [7.325, 6.732, 11.289], [2.319, 4.991, 12.458], [0.886, 1.117, 10.559], [10.331, 5.324, 7.918], [3.762, 3.21, 11.173], [0.933, 5.195, 10.293], [8.733, 2.989, 9.636], [4.933, 0.977, 13.123], [3.7, 4.014, 6.238], [5.827, 8.626, 9.513], [7.389, 5.896, 20.137], [2.043, 7.084, 23.699], [5.54, 0.401, 25.227], [0.292, 0.714, 23.401], [5.539, 3.208, 25.165], [0.662, 4.014, 16.774], [9.043, 1.834, 23.694], [5.891, 0.758, 19.903], [5.505, 6.07, 17.813], [2.04, 0.401, 25.222], [3.988, 1.408, 17.201], [3.649, 7.208, 19.425], [5.544, 8.461, 25.173], [5.544, 7.085, 23.704], [5.921, 4.111, 15.802], [5.088, -0.168, 18.098], [3.793, 9.75, 24.799], [1.63, 2.914, 19.188], [0.294, 9.752, 24.797], [10.162, 0.757, 18.503], [3.792, 0.715, 23.407], [9.043, 5.649, 25.224], [5.538, 5.647, 25.227], [7.296, 8.493, 23.222], [3.611, 9.216, 19.095], [0.292, 5.967, 23.405], [8.726, 7.573, 15.09], [5.515, 7.129, 21.617], [2.041, 5.648, 25.22], [3.792, 5.968, 23.404], [2.039, 3.208, 25.16], [7.292, 5.969, 23.412], [2.094, 1.909, 21.498], [3.786, 3.238, 23.21], [0.29, 4.497, 24.789], [4.966, 9.634, 20.485], [0.292, 8.488, 23.219], [7.653, 10.232, 20.875], [0.426, 8.306, 21.032], [3.788, 4.498, 24.791], [5.541, 1.834, 23.698], [1.67, 6.487, 17.529], [9.07, 7.54, 21.543], [7.294, 9.751, 24.803], [8.888, 9.524, 15.864], [2.041, 1.833, 23.691], [7.214, 7.914, 20.817], [2.046, 8.459, 25.168], [9.041, 3.21, 25.163], [0.287, 3.239, 23.206], [10.288, 0.252, 16.495], [1.273, 0.856, 19.891], [0.46, 3.848, 21.136], [10.631, 7.825, 19.162], [7.29, 3.242, 23.212], [7.292, 0.719, 23.413], [9.044, 8.46, 25.176], [4.504, 2.15, 19.184], [2.534, 0.456, 18.305], [7.29, 4.499, 24.796], [7.279, 4.198, 21.195], [3.763, 6.187, 21.109], [9.151, 4.461, 21.597], [9.047, 0.402, 25.224], [3.818, 3.004, 20.928], [2.435, 4.57, 21.184], [5.36, 1.838, 21.585], [7.601, 2.338, 20.315], [10.073, 2.104, 20.661], [3.801, 8.492, 23.217], [10.634, 5.043, 19.398], [9.044, 7.087, 23.704], [0.858, 9.05, 16.917], [4.557, 10.16, 14.091], [3.824, 8.82, 13.004], [3.778, 5.617, 15.777], [8.655, 8.157, 13.14], [3.819, 8.186, 17.175], [7.369, 2.847, 16.306], [7.26, 8.252, 18.863], [5.12, 4.555, 21.035], [1.974, 7.109, 21.612], [2.054, 9.559, 20.392], [7.972, 3.177, 14.612], [8.485, 8.291, 11.323], [8.67, 1.615, 16.481], [10.378, 3.62, 13.78], [7.826, 3.948, 17.608], [9.686, 7.458, 10.518], [3.866, 6.417, 17.435], [8.788, 0.835, 19.929], [7.771, 6.235, 17.959], [3.24, 4.838, 18.416], [9.667, 6.997, 16.89], [2.118, 2.424, 13.176], [10.133, 10.206, 20.729], [3.605, 0.235, 15.516], [1.383, 4.489, 18.214], [6.873, 9.534, 16.94], [7.134, 7.46, 16.144], [7.616, 0.561, 18.555]]}, "notes_on_the_results": {"known_limit": "Where our DFT code holds a lanthanide's 4f shell in the core, it uses pslibrary's PAW files with an added f projector. That projector was set by agreement with VASP, so a repeat in VASP isn't wholly independent. "}, "run_times": ["melt and quench of 2 cells with the learned potential PET-MAD, 64 runs (173 atoms): 3,286 to 8,444 s each on 4 vCPUs (AMD EPYC, Intel Xeon).", "r²SCAN relaxation in our DFT code, 126 runs (173 atoms): 131 to 970 s each on 16 vCPUs (AMD EPYC, Intel Xeon).", "HSE06 single point in our DFT code, 4 runs (173 atoms): 811 to 1,374 s each on 16 vCPUs (AMD EPYC, Intel Xeon)."]}